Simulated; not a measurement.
{"property": "migration barrier, by several methods", "host": "ZnO", "host_structure": "wurtzite", "defect": "interstitial Pt", "charge": 1, "unpaired_electrons": 1, "definition": "The highest point of the lowest path that was found on which the guest can travel without end in at least one direction, counted from the defect's lowest form (a form is a relaxed local minimum), at a fixed charge and spin. As for diffusion in equilibrium, the path needn't pass through that form, though a guest that starts there has to get out of it first. The guest may take a host atom's site while that atom stays beside it (within 3.3 Å for the lowest form, unless the path has a lower one, and about 4.7 Å on the way, or 0.3 Å more in the larger cell). It leaves out the energy to form the defect, and any trapping at others. That path is r²SCAN's, for travel within the (0 0 1) plane. A rough first look in r²SCAN tried the charges +2, +1 and 0. This one was taken as the lowest of those over part of the gap. It needn't be the stable one at a given Fermi level.", "in_every_method": "The structures are r²SCAN's, in fixed supercells on the host's r²SCAN lattice, and the other methods' values are at those. A method shares the doubts of those that it builds on. There is no zero-point, thermal or spin–orbit term, and the two functionals have no added dispersion term. The number of unpaired electrons is held. A charged cell has a uniform background, and no correction, which would nearly cancel in a barrier.", "check_against_measurements": "The only measured barriers of interstitials in oxides were of H, Li and He in TiO₂, SnO₂ and In₂O₃. The methods agreed far better with each other than with those. The search can miss a lower form or path, which no later method would mend, and a measured barrier can include trapping or be along a harder direction.", "methods": [{"method": "r²SCAN", "program": "dft", "how": "Plane-wave PAW DFT, on the host's r²SCAN lattice, with the supercell fixed and all atoms free. Forms were relaxed from many starts and joined by climbing-image elastic bands, in r²SCAN at 420 eV, in 96 sites with one mean-value k-point. The search then went on from its low forms and hops in 300 sites with one mean-value k-point. In all it took 77 relaxations and 51 bands in r²SCAN. r²SCAN's barrier is from single points on the deciding structures, at 520 eV with 2×2×2 k-points. Those runs were made earlier, and aren't among the times below.", "known_error": "It missed 5 measured barriers in oxides by 0.42 eV on average (at worst 1.16 too low).", "barrier_eV": 0.67}, {"method": "HSE06", "program": "dft", "how": "r²SCAN's value, plus the change from r²SCAN to HSE06 in self-consistent single points, in 96 sites at 520 eV with one mean-value k-point.", "known_error": "It missed 5 measured barriers in oxides by 0.44 eV on average (at worst 1.17 too low).", "barrier_eV": 0.65}, {"method": "RPA+ on r²SCAN's orbitals", "program": "dft", "how": "r²SCAN's value, plus the change from r²SCAN to exact exchange with random-phase correlation and a local short-range correction, evaluated once on r²SCAN's orbitals. That is for the whole cell of 96 sites at 500 eV, without the cores' correlation, at the one k-point (½, ½, 0).", "known_error": "It missed 5 measured barriers in oxides by 0.47 eV on average (at worst 1.16 too low). Another k-point moved its change by up to 0.24 eV in a test with a small gap, and by 0.03 or less in four others.", "barrier_eV": 0.55, "each_run_with_its_scf": ["46.2 minutes on 32 vCPUs, with 35 GiB", "41.5 minutes on 32 vCPUs, with 35 GiB"]}, {"method": "RPA+ on HSE06's orbitals", "program": "dft", "how": "HSE06's value, plus the change from HSE06 to exact exchange with random-phase correlation and a local short-range correction, evaluated once on HSE06's orbitals. That is for the whole cell of 96 sites at 500 eV, without the cores' correlation, at the one k-point (½, ½, 0).", "known_error": "It missed 5 measured barriers in oxides by 0.47 eV on average (at worst 1.16 too low). Other k-points moved its change by up to 0.05 eV in five hops in Si and Ge.", "barrier_eV": 0.58, "each_run_with_its_scf": ["56.2 minutes on 60 vCPUs, with 50 GiB", "61.0 minutes on 60 vCPUs, with 50 GiB"]}, {"method": "CCSD(T) embedded in RPA+", "program": "dft", "how": "The value in RPA+ on HSE06's orbitals, plus the change when coupled cluster with singles, doubles and perturbative triples replaces it for a region around the defect, in the same cell and at the same k-point. It keeps about 8 to 11 virtual natural orbitals for each occupied one, with an MP2 correction for more. The rest of the crystal stays in RPA+.", "known_error": "It missed 5 measured barriers in oxides by 0.46 eV on average (at worst 1.13 too low). A larger region or more virtual orbitals moved it by up to 0.03 eV in five simple closed-shell hops.", "why_null": "It wasn't run, since a region of whole shells, with all the nearest neighbours of the atoms that change, would have over about 33 occupied orbitals, the limit that was set for these machines' memory.", "barrier_eV": null}], "structures": {"about": "r²SCAN's places in the smaller cell, in Å, of the atoms near the change, at the minimum and then at the saddle, where like atoms are paired by nearness. The saddle needn't lie beside the minimum, so the arrows needn't show a single hop, and an atom's periodic image may be nearer to the guest than the place that is shown.", "unit_cell_ang": [[3.235, 0.0, 0.0], [-1.618, 2.802, 0.0], [0.0, 0.0, 5.211]], "supercell_ang": [[0.0, 0.0, 10.422], [0.0, 11.207, 0.0], [-9.705, -5.603, 0.0]], "atoms": ["Pt 0.00 0.00 0.00 → 0.46 -0.01 0.61", "O 0.00 -0.92 1.70 → 0.00 -1.65 1.41", "Zn -0.01 -1.64 -1.74 → -0.03 -1.05 -1.56", "O -1.83 -2.06 -1.64 → -1.73 -1.89 -1.53", "O 1.82 -2.06 -1.64 → 1.70 -1.90 -1.56", "Zn -1.71 -1.88 1.93 → -1.81 -1.95 1.96", "O -0.01 1.20 -1.54 → 0.06 1.06 -1.40", "Zn 1.70 -1.88 1.93 → 1.84 -2.03 1.96", "O -0.01 -1.00 -3.88 → -0.01 -0.90 -3.89", "Zn -0.01 1.32 2.13 → -0.21 1.59 2.26", "O 1.64 2.04 1.32 → 1.52 1.96 1.14", "Zn 1.80 -1.94 -3.65 → 1.73 -1.89 -3.54", "Zn -1.82 -1.94 -3.65 → -1.74 -1.89 -3.53", "Zn 1.69 1.99 -0.68 → 1.73 2.03 -0.88", "Zn -1.70 1.99 -0.68 → -1.60 1.93 -0.71", "Zn -0.01 -0.91 4.43 → -0.01 -0.91 4.45", "O -1.65 -3.68 1.21 → -1.73 -3.78 1.22", "O 1.64 -3.69 1.21 → 1.70 -3.82 1.20", "Zn -0.01 0.95 -3.51 → 0.01 1.04 -3.46", "O -1.65 -1.85 3.92 → -1.66 -1.83 3.93", "O 1.65 -1.85 3.92 → 1.64 -1.84 3.92", "Zn 1.69 -3.81 -0.75 → 1.64 -3.70 -0.76", "Zn -1.70 -3.81 -0.75 → -1.64 -3.70 -0.75", "Zn -0.01 -4.59 1.81 → -0.02 -4.56 1.79", "O -1.65 2.04 1.32 → -1.75 2.10 1.26", "O -0.01 -4.61 -1.39 → -0.01 -4.59 -1.38", "O 0.00 1.01 4.02 → -0.03 1.04 4.05", "O 3.21 -0.88 1.21 → 3.29 -0.94 1.24", "Zn 3.23 0.99 1.84 → 3.15 0.95 1.81", "Zn 3.16 -0.91 -0.77 → 3.19 -0.90 -0.74", "O -3.22 -0.88 1.21 → -3.26 -0.90 1.23"]}, "run_times": ["r²SCAN single point, in the DFT code, 2 runs (97 atoms): 20 s each on 16 vCPUs (AMD EPYC, Intel Xeon).", "HSE06 single point, in the DFT code, 2 runs (97 atoms): 137 to 248 s each on 16 vCPUs (AMD EPYC, Intel Xeon).", "RPA+ single point on r²SCAN's orbitals, in the DFT code, 2 runs (97 atoms): 2,491 to 2,774 s each on 32 vCPUs (AMD EPYC).", "RPA+ single point on HSE06's orbitals, in the DFT code, 2 runs (97 atoms): 3,373 to 3,658 s each on 60 vCPUs (Intel Xeon)."]}